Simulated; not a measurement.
{"formula": "GdTl", "space_group": "P4/mmm", "property": "surface energy and work function", "of": {"face": "(0 0 1)", "termination": "half a plane of Gd, with Tl at 2.26 Å beneath it as cut"}, "method": {"name": "r²SCAN on a slab", "program": "dft", "known_error": "In our r²SCAN tests on four faces of Fe and Ni, work functions were 0.25 to 1.0 eV too low, and Fe's mean surface energy matched measurement; other magnets' are untested."}, "notes": ["The slab was started in the crystal's magnetic order, and no other was tried at the face.", "The surface stress is rough: in our test on one face of a metal, it went from 0.8 to 1.9 N/m with the mesh and the thickness.", "The moments are sizes, for each element's outermost atoms, however deep those lie. Each is within a sphere whose radius is about 0.4 of its atom's shortest bond, so a change in that bond at the face changes the value by that alone.", "The cut leaves half of one plane on each side, and a face that ends in a whole plane can have very different values.", "The cut breaks 33.0 Gd–Tl (3.34 Å) and 8.2 Gd–Gd (3.48 Å) bonds per nm², for the two new faces together.", "The slab is bare and stoichiometric. A learned potential (PET-OMat, with Tb for Gd) chose its cut and starting positions, from which r²SCAN relaxed it. A reconstruction may have been missed, and no other thickness was tried.", "The values leave out spin–orbit coupling.", "The remaining notes are on the crystal's structure and ground state.", "r²SCAN can choose the wrong magnetic order in a metal."], "caution": "The crystal's structure or ground state is in some doubt; see the notes after the results.", "structure": {"cell": {"a": 3.482, "c": 4.523}, "sites": [["Gd", "1a", 0, 0, 0], ["Tl", "1d", 0.5, 0.5, 0.5]], "relaxed_in": "r²SCAN", "starting_structure": "a calculated one from the Materials Project", "slab": {"atoms": 16, "thickness_A": 18.1, "surface_cell": {"a": 3.48, "b": 6.96, "gamma": 90.0}}}, "values": {"surface_energy_J_per_m2": 1.41, "work_function_eV": 2.83, "tensile_surface_stress_averaged_over_directions_N_per_m": -0.6, "outer_atoms_move_out_from_slab_middle_A": {"Gd": -0.47}, "moment_within_spheres_of_topmost_atoms_μB": {"Gd": 7.39}, "their_moment_within_spheres_in_the_crystal_μB": {"Gd": 7.45}}, "ground_state": {"method": "r²SCAN", "program": "dft", "energy_above_hull_meV_per_atom": 0, "magnetic_order": "antiferromagnetic"}, "notes_on_the_results": {"notes": ["Another cut of this face gives 1.21 J/m², as the mean of its two sides.", "The remaining notes are on the crystal's structure and ground state.", "The crystal's relaxation began in space group Pm-3m with 2 atoms in the primitive cell, and didn't keep that symmetry.", "Learned potentials relaxed some other structures of this formula and put them higher, and DFT didn't calculate them, so one may still be lower."]}, "run_times": {"this_property": ["The learned potential PET-OMat, first guess at the structure, which DFT may not use (4 atoms): 9 s on 4 vCPUs (AMD EPYC).", "The learned potential PET-OMat, screening and relaxations of candidate slabs, 4 runs (at most 96 atoms): from 15 s (1 face) to 59 s (12 faces) on 16 vCPUs, summing to 1.9 min.", "r²SCAN relaxation in a fixed cell (16 atoms, 44 k-points, spin-polarised, cell with vacuum, 5 steps): 66 s on 16 vCPUs (Intel Xeon).", "r²SCAN single point (16 atoms, 80 k-points, spin-polarised, cell with vacuum): 4 s on one H100 GPU.", "r²SCAN single point (4 atoms, 1,920 k-points, spin-polarised): 45 s on 4 vCPUs (Intel Xeon 6975P-C).", "r²SCAN relaxation in a fixed cell, 4 runs (spin-polarised, cell with vacuum): from 33 s (8 atoms, 121 k-points, 4 steps) to 2.5 min (24 atoms, 22 k-points, 5 steps) on 16 vCPUs, summing to 4.5 min.", "r²SCAN single point, 3 runs (spin-polarised): from 25 s (4 atoms, 2,048 k-points) to 75 s (8 atoms, 256 k-points, cell with vacuum) on 4 vCPUs (Intel Xeon), summing to 2.2 min.", "r²SCAN single point, 5 runs (spin-polarised): from 18 s (8 atoms, 912 k-points) to 2.4 min (24 atoms, 48 k-points, cell with vacuum) on 16 vCPUs, summing to 4.2 min.", "Together these used 3.4 vCPU-hours and 4 s of an H100.", "These runs were for 5 cuts of its faces together."]}}